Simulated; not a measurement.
{"formula": "Rb2PbP2O7", "space_group": "C2/c", "property": "electric field gradients and quadrupole couplings", "method": {"name": "r²SCAN", "program": "dft", "known_error": "In our tests on 74 crystals, 83 quadrupole couplings of various elements lay typically 10% from the measured ones, and within 25% four times in five, though small ones can be far off."}, "notes": ["The gradients are for atoms at rest. Vzz is the tensor's principal value of largest size. A coupling is the size of eQVzz/h, for the isotope's tabulated quadrupole moment Q (Stone, IAEA, INDC(NDS)-0833, 2021). A site's number counts its element's sites in the structure's order.", "Spin–orbit coupling is left out, which can move the gradients at and beside Pb. In our tests it moved some heavy elements' by next to nothing, and Bi's in Bi₂Se₃ by over half.", "We haven't compared a gradient at Pb with measurement, so the known error doesn't cover it.", "The remaining notes are on the crystal's structure and ground state.", "The gap in r²SCAN is typically 20 to 30% too narrow, by our tests.", "With spin–orbit coupling a gap in r²SCAN is usually too narrow, so it needn't be nearer the real one than the gap without."], "caution": "The crystal's structure or ground state is in some doubt; see the notes after the results.", "values": {"sites": {"Rb": {"Vzz_1e21_V_per_m2": -3.37, "asymmetry": 0.19, "Vzz_axis": "at 34° to its shortest bond (to O)", "isotope": "87Rb", "quadrupole_coupling_size_MHz": 10.9, "highest_NQR_line_MHz": 5.47}, "Pb": {"Vzz_1e21_V_per_m2": 8.58, "asymmetry": 0.19}, "P": {"Vzz_1e21_V_per_m2": 6.44, "asymmetry": 0.11}, "O1": {"Vzz_1e21_V_per_m2": 12.1, "asymmetry": 0.54, "isotope": "17O", "quadrupole_coupling_size_MHz": 7.49, "highest_NQR_line_MHz": 2.14}, "O2": {"Vzz_1e21_V_per_m2": 8.52, "asymmetry": 0.27, "isotope": "17O", "quadrupole_coupling_size_MHz": 5.28, "highest_NQR_line_MHz": 1.56}, "O3": {"Vzz_1e21_V_per_m2": 8.82, "asymmetry": 0.17, "isotope": "17O", "quadrupole_coupling_size_MHz": 5.46, "highest_NQR_line_MHz": 1.63}, "O4": {"Vzz_1e21_V_per_m2": 8.56, "asymmetry": 0.18, "isotope": "17O", "quadrupole_coupling_size_MHz": 5.3, "highest_NQR_line_MHz": 1.58}}}, "structure": {"cell": {"a": 10.297, "b": 5.925, "c": 13.538, "beta": 107.43}, "sites": [["Rb", "8f", 0.1491, 0.2154, 0.6653], ["Pb", "4c", 0.25, 0.25, 0], ["P", "8f", 0.0239, 0.2762, 0.3633], ["O", "4e", 0, 0.1554, 0.25], ["O", "8f", 0.0987, 0.5029, 0.8615], ["O", "8f", 0.1054, 0.1013, 0.438], ["O", "8f", 0.1199, 0.3108, 0.1293]], "relaxed_in": "r²SCAN", "starting_structure": "a calculated one from the Open Quantum Materials Database"}, "ground_state": {"method": "r²SCAN", "program": "dft", "energy_above_hull_meV_per_atom": 8, "magnetic_order": "none"}, "notes_on_the_results": {"notes": ["The remaining notes are on the crystal's structure and ground state.", "The crystal lies 8 meV per atom above another structure of this formula, one built by analogy with a form of Na₂PbP₂O₇, in space group P-1."]}, "run_times": {"this_property": ["r²SCAN single point with electric field gradients (24 atoms, 120 k-points): 17 s on 16 vCPUs (Intel Xeon)."]}}